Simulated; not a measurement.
{"formula": "CsFeUN3", "space_group": "P2_1/m", "property": "refractive index and optical absorption", "method": {"name": "r²SCAN by independent particles, moved to HSE06's gap, without excitons, local fields, phonons or spin–orbit coupling", "program": "dft", "known_error": "We have no test on magnets, and in our tests on 54 other crystals with direct gaps over 1.2 eV, it missed the refractive index measured below the gap by 3% on average."}, "notes": ["Spin–orbit coupling, which is left out, splits a partly filled f shell, and may change the gap and this spectrum markedly.", "HSE06 can open a false gap in a magnetic chalcogenide, pnictide or intermetallic compound of V, Cr, Fe, Co or Ni that is really a metal, or make a real gap far too wide: in one of our tests three times the measured one.", "The onsets share the error of HSE06's gap. We have no test on such magnets, and in our tests on four magnetic dioxides of actinides HSE06 missed the measured gap by 0.3 eV on average.", "The remaining notes are on the crystal's structure and ground state.", "A partly filled 5f shell has several states in r²SCAN, and a calculation can end in one that is up to 0.1 eV per atom above the lowest, with another gap and another ranking of the magnetic orders. In our tests against measurement, r²SCAN bound U₂N₃ too strongly, by 0.12 to 0.15 eV per atom, though it had UN's formation energy right.", "The ground state's moments on uranium are the spins alone, without the orbital moments that spin–orbit coupling brings. The real moments on uranium, and their order, may be quite different, or they may vanish.", "r²SCAN puts the filled 5f levels of uranium too high and the empty ones too low, so the real gap may be much wider than r²SCAN's.", "The ground state's two gaps alone don't show whether spin–orbit coupling has inverted the bands.", "With spin–orbit coupling a gap in r²SCAN is usually too narrow, unless the bands are inverted, so it needn't be nearer the real one than the gap without.", "r²SCAN can choose the wrong magnetic order, or give one to a crystal that really has none."], "caution": "The crystal's structure or ground state is in some doubt; see the notes after the results.", "values": {"refractive_index_at_long_wavelengths": 2.89, "electronic_permittivity": 8.33, "refractive_index_at_589_nm": 2.19, "refractive_index_at_589_nm_by_polarisation": {"at 52° from c": 2.15, "at 33° from a": 2.19, "at 13° from b": 2.62}, "birefringence_at_long_wavelengths": 1.269, "birefringence_at_589_nm": 0.467, "abbe_number": null, "onset_of_direct_absorption_at_1_per_μm_eV": 1.48, "onset_above_band_gap_eV": 0.0, "onset_of_direct_absorption_at_10_per_μm_eV": 1.48, "direct_absorption_at_589_nm_per_μm": 27, "efficiency_of_an_ideal_solar_cell_0.5_μm_thick_by_direct_absorption_percent": 32.2}, "structure": {"cell": {"a": 8.315, "b": 3.536, "c": 8.503, "beta": 111.03}, "sites": [["Cs", "2e", 0.2193, 0.25, 0.244], ["Fe", "2e", 0.0746, 0.25, 0.6013], ["U", "2e", 0.667, 0.25, 0.1515], ["N", "2e", 0.1685, 0.25, 0.8433], ["N", "2e", 0.5072, 0.25, 0.8751], ["N", "2e", 0.8415, 0.25, 0.4331]], "relaxed_in": "r²SCAN", "starting_structure": "a calculated one from the Alexandria database"}, "ground_state": {"method": "r²SCAN", "program": "dft", "energy_above_hull_meV_per_atom": 22, "magnetic_order": "antiferromagnetic"}, "notes_on_the_results": {"notes": ["Every transition is moved up by 1.12 eV, which makes the least direct gap 1.48 eV, as in HSE06. That is also its band gap.", "The transition across r²SCAN's least direct gap is weak: its Kane energy 2|p|²/m is 0.16 eV, as a mean over polarisations. No transition at that point up to 3.0 eV higher has a mean Kane energy of 1 eV. But absorption is strong just above that gap, so the transition across the least direct gap doesn't describe the edge.", "Some polarisation reaches 1 per μm at 1.48 eV, and at 1.61 eV all of them do, a spread of 0.13 eV. The first polarisation lies at 8° from b and the last at 30° from a, 89° apart.", "Up to 8 eV, the mean ε₂, smoothed by 0.1 eV, has peaks of 8.9 at 1.6 eV, 6.0 at 2.0 eV and 5.9 at 4.2 eV.", "Light of 589 nm lies above the direct gap, so the index there is the real part of a complex one, which we haven't tested and which can change fast with the wavelength. The mean index doesn't rise from 656 nm to 486, where it is 2.82 and 2.47, so it has no Abbe number.", "Sunlight (AM1.5G) offers 29.8 mA/cm² above the band gap of 1.48 eV, of which a film 500 nm thick on a mirror, with no reflection at its front, absorbs 29.6. With only the radiative loss of a perfect absorber with that gap, a film's efficiency would be 32.2%. That is as uncertain as the absorption near the edge.", "The shift exceeds the gap that it corrects, so the strength of the absorption near the edge is uncertain. Where that absorption is strong, the index is uncertain too, even at long wavelengths. In a magnet one shift for all transitions is crude, and those within an ion's own shell, which colour many such crystals, are missing. Its magnetic order, with its orbitals, has less symmetry than the given structure, and so adds to any difference between polarisations. Domains, or warmth, would average that part out. With uranium, spin–orbit coupling could lower the edge by anything from almost nothing to about 1.2 eV, and no value from this spectrum is corrected for that. If p, d or f levels of uranium form a band edge, spin–orbit coupling mixes them, which can brighten a weak or forbidden transition, though not one that parity forbids, and can shrink the spread between polarisations. r²SCAN misplaces the f levels of uranium, so the transitions from or to them are unreliable.", "The remaining notes are on the crystal's structure and ground state.", "In its magnetic order, a distortion shifts atoms by up to 0.08 Å, which is averaged out in the structure that is given."]}, "run_times": {"this_property": ["HSE06 single point with band energies, 2 runs (24 atoms, 18 k-points, bands at 6 k-points, spin-polarised): 23 to 82 min each on 16 vCPUs (Intel Xeon).", "PBEsol+U single point, 2 runs (24 atoms, 8 k-points, spin-polarised): 1.7 to 3.0 min each on 4 vCPUs (Intel Xeon).", "PBEsol+U search for the lowest filling of the orbitals (24 atoms, 8 k-points, spin-polarised, light settings): 10 min on 4 vCPUs (Intel Xeon).", "r²SCAN single point with independent-particle optics, 2 runs (24 atoms, 96 k-points, spin-polarised): 14 min (1 k-point for the optics, 97 empty bands) and 4.8 h (159 empty bands, k·p interpolation between the k-points) on 16 vCPUs (Intel Xeon).", "Together these used 109 vCPU-hours."]}}